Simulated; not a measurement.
{"formula": "LaPtSn", "space_group": "Pnma", "property": "surface energy and work function", "of": {"face": "(0 0 1)", "termination": "PtSn, with La at 0.88 Å beneath it as cut"}, "method": {"name": "r²SCAN on a slab", "program": "dft", "known_error": "In our r²SCAN tests, work functions were 0.2 eV too low on average and up to 0.7 (37 faces of 16 crystals), and five elements' mean surface energies within 21% of measurement; compounds' are untested."}, "notes": ["The surface stress is rough: in our test on one face of a metal, it went from 0.8 to 1.9 N/m with the mesh and the thickness.", "The cut breaks 11.2 La–Pt (3.14 to 3.63 Å), 11.2 La–Sn (3.37 to 3.44 Å), 11.2 Pt–Sn (2.75 Å) and 5.6 La–La (3.95 Å) bonds per nm², for the two new faces together.", "The slab is bare and stoichiometric. A learned potential (PET-OMat) chose its cut and starting positions, from which r²SCAN relaxed it. A reconstruction may have been missed, and no other thickness was tried.", "The values leave out spin–orbit coupling.", "The remaining notes are on the crystal's structure and ground state.", "A real form can lie above another if it is made at high pressure or temperature. DFT can also misrank two forms, as r²SCAN puts rutile above anatase, and hcp Co above bcc."], "values": {"surface_energy_J_per_m2": 1.16, "work_function_eV": 4.19, "tensile_surface_stress_averaged_over_directions_N_per_m": 1.5, "outer_atoms_move_out_from_slab_middle_A": {"Pt": -0.45, "Sn": 0.06}}, "structure": {"cell": {"a": 7.624, "b": 4.694, "c": 8.106}, "sites": [["La", "4c", 0.0154, 0.25, 0.1954], ["Pt", "4c", 0.2921, 0.25, 0.9092], ["Sn", "4c", 0.1749, 0.25, 0.5835]], "relaxed_in": "r²SCAN", "starting_structure": "a calculated one from the Materials Project", "slab": {"atoms": 24, "thickness_A": 16.2, "surface_cell": {"a": 4.69, "b": 7.62, "gamma": 90.0}}}, "ground_state": {"method": "r²SCAN", "program": "dft", "energy_above_hull_meV_per_atom": 14, "magnetic_order": "none"}, "notes_on_the_results": {"notes": ["Another cut of this face gives 1.19 J/m².", "The remaining notes are on the crystal's structure and ground state.", "The crystal lies 14 meV per atom above another structure of this formula, one from the Materials Project in space group P-62m."]}, "run_times": {"this_property": ["The learned potential PET-OMat, first guess at the structure, which DFT may not use (12 atoms): 7 s on 4 vCPUs (AMD EPYC).", "The learned potential PET-OMat, screening and relaxations of candidate slabs, 3 runs (at most 112 atoms): from 57 s (1 face) to 4.2 min (13 faces) on 16 vCPUs (AMD EPYC), summing to 6.2 min.", "r²SCAN relaxation in a fixed cell, 4 runs (24 atoms, cell with vacuum): from 41 s (40 k-points, 5 steps) to 74 s (40 k-points, 9 steps) on 16 vCPUs (AMD EPYC), summing to 3.5 min.", "r²SCAN single point, 7 runs: from 24 s (12 atoms, 756 k-points) to 50 s (24 atoms, 96 k-points, cell with vacuum) on 16 vCPUs (AMD EPYC), summing to 4.2 min.", "Together these used 3.7 vCPU-hours.", "These runs were for 4 cuts of its faces together."]}}